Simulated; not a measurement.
{"formula": "SnSe2", "space_group": "R-3m", "property": "surface energy and band edges", "of": {"face": "(0 1 -1 8)", "termination": "Se (out of SnSe2), with SnSe (out of SnSe2) at 1.93 Å and SnSe2 at 3.85 Å beneath it as cut"}, "method": {"name": "r²SCAN+rVV10 on a slab, with HSE06 for the band edges that are marked so", "program": "dft", "known_error": "In our tests on ten faces, ionisation energies were on average 0.4 eV off in HSE06 and 0.8 in r²SCAN, and up to 1.1 and 1.7 too low (MgO), and seven faces' affinities 0.3 and 0.4 eV off on average, and up to 0.9 and 1.2; the surface energy is untested."}, "notes": ["Layers, chains or molecules can stay where the learned potential left them, with forces under the limit, so the outer atoms' moves are unsure.", "The cut isn't flat, but goes round some atoms.", "The cut breaks 4.8 Sn–Se (2.71 Å) bonds per nm², for the two new faces together.", "The slab is bare and stoichiometric. A learned potential (PET-OMat) chose its cut and starting positions, from which r²SCAN+rVV10 relaxed it, with its middle held. A reconstruction may have been missed.", "The values leave out spin–orbit coupling."], "caution": "The crystal's structure or ground state is in some doubt; see the notes after the results.", "values": {"surface_energy_J_per_m2": 0.36, "ionisation_energy_eV": 6.54, "electron_affinity_eV": 5.99, "ionisation_energy_hse06_eV": 6.81, "electron_affinity_hse06_eV": 5.85, "gap_at_face_eV": 0.55, "tensile_surface_stress_averaged_over_directions_N_per_m": 0.4, "outer_atoms_move_out_from_slab_middle_A": {"Se": -0.36}}, "measured": ["Measured on SnSe2 (P-3m1): electron affinity 5.18 eV (n-type)."], "structure": {"cell": {"a": 3.824, "c": 19.029}, "sites": [["Sn", "3a", 0, 0, 0], ["Se", "6c", 0, 0, 0.2506]], "relaxed_in": "r²SCAN+rVV10", "starting_structure": "a calculated one from the Alexandria database", "slab": {"atoms": 33, "thickness_A": 21.3, "surface_cell": {"a": 3.82, "b": 10.87, "gamma": 90.0}}}, "ground_state": {"method": "r²SCAN+rVV10", "program": "dft", "energy_above_hull_meV_per_atom": 6, "magnetic_order": "none"}, "notes_on_the_results": {"notes": ["The remaining notes are on the crystal's structure and ground state.", "The crystal's relaxation began in space group C2/m with 3 atoms in the primitive cell, and ended within 0.03 Å of the higher symmetry of space group R-3m.", "The crystal lies 6 meV per atom above another structure of this formula, a measured one (COD 1548807) in space group P-3m1.", "At its size, the gap in r²SCAN+rVV10 is typically 20 to 40% too narrow, by our tests, and can be under half the real one."]}, "run_times": {"this_property": ["The learned potential PET-OMat, first guess at the structure, which DFT may not use (3 atoms): 12 s on 4 vCPUs (AMD EPYC).", "The learned potential PET-OMat, screening and relaxations of candidate slabs, 3 runs (at most 128 atoms): from 24 s (1 face) to 88 s (12 faces) on 16 vCPUs, summing to 2.3 min.", "r²SCAN+rVV10 relaxation in a fixed cell, 2 runs (36 k-points, cell with vacuum, 2 steps): 10 s (6 atoms) and 13 s (9 atoms) on 4 vCPUs (AMD EPYC).", "r²SCAN+rVV10 relaxation in a fixed cell, 4 runs (18 k-points, cell with vacuum): from 41 s (33 atoms, 4 steps) to 64 s (24 atoms, 10 steps) on 16 vCPUs (AMD EPYC), summing to 3.3 min.", "r²SCAN+rVV10 single point, 7 runs: from 6 s (6 atoms, 25 k-points, cell with vacuum) to 35 s (24 atoms, 10 k-points, cell with vacuum) on 4 vCPUs (AMD EPYC), summing to 92 s.", "r²SCAN+rVV10 single point, 5 runs (cell with vacuum): from 17 s (24 atoms, 24 k-points) to 41 s (33 atoms, 24 k-points) on 16 vCPUs (AMD EPYC), summing to 2.1 min.", "r²SCAN+rVV10 single point with band energies, 3 runs: from 6 s (3 atoms, 196 k-points, bands at 1 k-point) to 17 s (9 atoms, 64 k-points, bands at 16 k-points, cell with vacuum) on 4 vCPUs (AMD EPYC), summing to 29 s.", "r²SCAN+rVV10 single point with band energies, 2 runs (33 atoms, 24 k-points, cell with vacuum): 44 s (bands at 21 k-points) and 59 s (bands at 24 k-points) on 16 vCPUs (AMD EPYC).", "HSE06 single point with band energies (3 atoms, 196 k-points, bands at 3 k-points): 11 s on 16 vCPUs (AMD EPYC).", "HSE06 single point, 3 runs (cell with vacuum): from 9 s (6 atoms, 25 k-points) to 86 s (24 atoms, 10 k-points) on 16 vCPUs (AMD EPYC), summing to 2.9 min.", "Together these used 3.5 vCPU-hours.", "These runs were for 3 cuts of its faces together."]}}